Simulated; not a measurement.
{"what": "The passage of one In atom through monolayer InSe with one Se vacancy in the upper face.", "series": ["Metals through monolayer InSe with one Se vacancy in the upper face (the metal changes)", "In through openings in monolayer InSe (the opening changes)", "In through sheets with one chalcogen vacancy in the upper face (the sheet changes)"], "method": "Plane-wave PAW DFT in our DFT code, with a smooth cutoff about 450 eV, Gaussian smearing of 0.01 eV, a dipole correction and a search for lower electronic states at each minimum and top. Structures, and every value that names no other method, are from r²SCAN+rVV10 on Γ alone, at its own lattice constant. The values of HSE06+rVV10, rev-vdW-DF2, RPBE are single points at those structures, and not their own minima or saddles. HSE06's rVV10 has our DFT code's own fitted damping. RPBE has no dispersion. Each value under energies includes the change that r²SCAN+rVV10 gave on a Γ-centred 3×3 k-mesh. The periodic cell is neutral, with one guest, and the sheet free-standing, with no substrate, metal film or field. Energies are static, with no zero-point or thermal terms, and with collinear spin and no spin–orbit coupling.", "search": "The learned potential PET-MAD-S 1.6 proposed the structures: it dropped the atom on up to ten spots of each face (or of one, where they're alike) and put it at 16 random places in the sheet, all within 2.9 Å of the defect's middle, and relaxed 5 ways through, of which 3 had their minima relaxed in DFT. The minima and tops given here were then relaxed in r²SCAN+rVV10, with every atom free and the cell fixed, the tops by a climbing elastic band. The atom was also dropped into the widest channel in r²SCAN+rVV10 itself. The path is the lowest over all those hops, which may be joined through copies by symmetry. Hops that looked far lower than the highest weren't climbed. No path was tried on which the atom stays behind in place of one of the sheet's, so a lower route may exist. The landings and the path were chosen on the coarser k-mesh. In choosing the deepest minimum, two more within 0.15 eV of the lowest were also compared on the finer one.", "lab_check": "The barriers are unchecked, as we found no measured one for a metal's passage through a known opening. Against related measurements, mostly on supported sheets or bulk crystals, r²SCAN+rVV10 missed two of our marks. Taking a top under the free atom's energy plus 0.3 eV as passable, it gave 4 of 5 reported outcomes (3 of them inferred with DFT's help), but not the only one that was blocked, Au at bilayer silica. For K on graphene it gave a binding 46% (0.46 eV) stronger, and a height just over 7% lower, than those on graphite, against marks of 25% and 7%. It met our marks on 6 bond lengths in graphene's holes (1.2% off on average; 4 are EXAFS fits of N-doped carbon powders) and on adatoms' sites and magnetism (5 of 6 right, but not Co's site).", "known_errors": "The search can miss a lower path or minimum. A second one, with other random starts and twice the effort, moved 5 of 58 random cases' barriers by over 0.1 eV: one down by 0.4 eV (53%), and four up by 8 to 14%. Another learned potential led DFT to a barrier over 0.1 eV lower in 2 of 27 (by 4 to 5%), and to such a deeper minimum in 1 of 28 (by 7% of its binding). Cells about twice as large moved 10 barriers by 0.05 eV on average (1.5% of their mean, but 45% of the smallest), and their binding energies by up to 7%, though the cases that depend most on the k-mesh weren't among them. In 4 cases VASP, on the same structures, differed by up to 0.02 eV in the barrier (at most 8%) and up to 0.13 eV in the binding energy (29% of that one).", "definitions": "A minimum counts if the guest has pulled none of the sheet's atoms from its place and lies within 3.7 Å of the defect's axis, or else only where no other was found. A landing is the lowest such one that an atom dropped from that side relaxed into, which can lie within the sheet, or at which the proposed paths stopped at over 3.2 Å from the middle on that side, if the way from there has the same top. A barrier is the path's top over that landing, so it leaves out the energy to get away again afterwards. The binding energy is the free atom's and the empty sheet's, less that of the deepest minimum that counts, which needn't lie on the path. A height is over the sheet's middle plane, as that lies about the atom. The solid metal is tetragonal In. An atom is out of its place if it has lost over half of its bonds or, except at a landing, if the guest has taken its site. Such exchanges weren't searched for, and can lie much deeper.", "empty_sheet": {"cell": "In32Se31", "unstrained_lattice_constant_A": 4.007, "faces_are_alike": false, "widest_straight_channel_radius_to_the_nuclei_A": 2.16, "cell_moment_muB": {"r²SCAN+rVV10": 0.0, "HSE06+rVV10": 0.0, "rev-vdW-DF2": 0.0, "RPBE": 0.0}, "highest_filled_and_lowest_empty_level_from_the_upper_vacuum_eV": {"r²SCAN+rVV10": [-5.92, -4.2], "HSE06+rVV10": [-6.11, -4.07]}, "about": "This is the lowest form that was found from starts near the plain cut. One whose atoms have hopped to other sites could be lower.", "largest_move_as_the_opening_relaxed_A": 0.35}, "free_atom_moment_muB": {"r²SCAN+rVV10": 1.0, "HSE06+rVV10": 1.0, "rev-vdW-DF2": 1.0, "RPBE": 1.0}, "energies": {"barrier_from_above_eV": {"r²SCAN+rVV10": 1.56, "HSE06+rVV10": 1.47, "rev-vdW-DF2": 1.54, "RPBE": 1.83}, "barrier_from_below_eV": {"r²SCAN+rVV10": 1.62, "HSE06+rVV10": 1.52, "rev-vdW-DF2": 1.66, "RPBE": 1.96}, "binding_energy_eV": {"r²SCAN+rVV10": 1.99, "HSE06+rVV10": 2.0, "rev-vdW-DF2": 1.94, "RPBE": 1.43}, "top_over_the_free_atom_eV": {"r²SCAN+rVV10": -0.36, "HSE06+rVV10": -0.48, "rev-vdW-DF2": -0.27, "RPBE": 0.53}, "deepest_minimum_over_the_solid_metal_eV": {"r²SCAN+rVV10": 0.66}, "top_over_the_solid_metal_eV": {"r²SCAN+rVV10": 2.28}, "deepest_minimum_over_an_adatom_on_the_perfect_sheet_eV": {"r²SCAN+rVV10": -0.88, "HSE06+rVV10": -0.87, "rev-vdW-DF2": -0.57, "RPBE": -0.67}, "top_over_an_adatom_on_the_perfect_sheet_eV": {"r²SCAN+rVV10": 0.74, "HSE06+rVV10": 0.65, "rev-vdW-DF2": 1.09, "RPBE": 1.28}}, "agreement": {"barrier_from_above": "The 4 functionals span 0.36 eV (23% of r²SCAN+rVV10's value), and agree on the sign.", "binding_energy": "The 4 functionals span 0.57 eV (29% of r²SCAN+rVV10's value), and agree on the sign.", "top_over_the_free_atom": "The 4 functionals span 1.01 eV (281% of r²SCAN+rVV10's value), and differ in sign."}, "rates": {"about": "log₁₀ of the passages a second of an atom at the upper landing, by Arrhenius's law with an assumed, and not calculated, attempt frequency of 10¹³ per second. It leaves out getting away on the far side, and the atom's leaving by easier ways.", "at_100_C": {"r²SCAN+rVV10": -8.1, "HSE06+rVV10": -6.9, "rev-vdW-DF2": -7.8, "RPBE": -11.7, "spread_in_decades": 4.9}, "at_400_C": {"r²SCAN+rVV10": 1.3, "HSE06+rVV10": 2.0, "rev-vdW-DF2": 1.5, "RPBE": -0.7, "spread_in_decades": 2.7}}, "landing_from_above": {"height_A": 4.29, "nearest_neighbours_A": {"Se": [2.98, 3.03], "In": [3.37]}, "guest_hirshfeld_moment_muB": 0.06, "guest_bader_charge_e": 0.55, "largest_move_of_a_sheet_atom_A": 0.38, "cell_moment_muB": {"r²SCAN+rVV10": 1.0, "HSE06+rVV10": 1.0, "rev-vdW-DF2": 1.0, "RPBE": 1.0}, "highest_filled_and_lowest_empty_level_from_the_upper_vacuum_eV": {"r²SCAN+rVV10": [-4.69, -4.22], "HSE06+rVV10": [-4.78, -4.11]}}, "landing_from_below": {"height_A": -4.84, "nearest_neighbours_A": {"Se": [3.01, 3.07, 3.09]}, "guest_hirshfeld_moment_muB": 0.0, "guest_bader_charge_e": 0.66, "largest_move_of_a_sheet_atom_A": 0.49, "cell_moment_muB": {"r²SCAN+rVV10": 1.0, "HSE06+rVV10": 1.0, "rev-vdW-DF2": 1.0, "RPBE": 1.0}, "highest_filled_and_lowest_empty_level_from_the_upper_vacuum_eV": {"r²SCAN+rVV10": [-4.97, -4.49], "HSE06+rVV10": [-5.08, -4.4]}}, "top_of_the_path": {"height_A": -0.87, "nearest_neighbours_A": {"Se": [2.66, 2.83], "In": [2.87, 3.02]}, "guest_hirshfeld_moment_muB": 0.1, "guest_bader_charge_e": 0.41, "sheet_bonds_opened": ["In–Se from 2.65 to 4.75 Å", "In–Se from 2.65 to 3.27 Å"], "largest_move_of_a_sheet_atom_A": 2.05, "cell_moment_muB": {"r²SCAN+rVV10": 1.0, "HSE06+rVV10": 1.0, "rev-vdW-DF2": 1.0, "RPBE": 1.0}, "highest_filled_and_lowest_empty_level_from_the_upper_vacuum_eV": {"r²SCAN+rVV10": [-5.17, -4.79], "HSE06+rVV10": [-5.29, -4.74]}, "energy_of_bending_the_sheet_alone_eV": 3.15}, "path": {"about": "From above to below, in r²SCAN+rVV10, without the finer mesh. Energies count from the landing from above, and the images' include the smearing's entropy.", "steps": [{"minimum_eV": 0.0, "height_A": 4.29, "nearest_neighbours_A": {"Se": [2.98, 3.03], "In": [3.37]}}, {"hop": "climbed", "top_eV": 0.67, "images_height_A": [4.29, 4.11, 4.04, 3.63, 2.84, 2.27, 1.91, 1.27, 0.46], "images_eV": [0.0, 0.02, 0.04, 0.21, 0.67, 0.51, 0.48, 0.5, 0.36], "images_cell_moment_muB": [1.0, 1.0, 1.0, 1.0, 1.0, 1.0, 1.0, 1.0, 1.0]}, {"minimum_eV": 0.36, "height_A": 0.46, "nearest_neighbours_A": {"In": [2.71, 2.71, 2.78]}}, {"hop": "climbed", "top_eV": 0.67, "images_height_A": [0.46, 1.94, 1.71, 1.08, 1.11, 1.35, 1.34, 1.39, 1.37], "images_eV": [0.36, 0.49, 0.67, 0.6, 0.45, 0.07, 0.08, 0.0, 0.03], "images_cell_moment_muB": [1.0, 1.0, 1.0, 1.0, 1.0, 1.0, 1.0, 1.0, 1.0]}, {"minimum_eV": 0.03, "height_A": 1.37, "nearest_neighbours_A": {"Se": [2.67, 2.75], "In": [2.81]}}, {"hop": "climbed", "top_eV": 1.5, "images_height_A": [1.37, 1.3, 1.1, 0.33, -0.14, -0.87, -1.4, -1.61, -1.44], "images_eV": [0.03, 0.1, 0.48, 0.89, 1.43, 1.5, 0.89, 0.74, 0.36], "images_cell_moment_muB": [1.0, 1.0, 1.0, 1.0, 1.0, 1.0, 1.0, 1.0, 1.0]}, {"minimum_eV": 0.36, "height_A": -1.44, "nearest_neighbours_A": {"Se": [2.62, 2.62, 2.68], "In": [2.81]}}, {"hop": "climbed", "top_eV": 0.67, "images_height_A": [-1.44, -1.39, -1.26, -1.35, -1.44, -1.41, -1.44], "images_eV": [0.36, 0.49, 0.67, 0.09, 0.04, 0.03, 0.0], "images_cell_moment_muB": [1.0, 1.0, 1.0, 1.0, 1.0, 1.0, 1.0]}, {"minimum_eV": 0.0, "height_A": -1.44, "nearest_neighbours_A": {"Se": [2.65, 2.65, 2.66], "In": [2.83]}}, {"hop": "climbed", "top_eV": 1.08, "images_height_A": [-1.44, -1.44, -1.58, -2.8, -3.64, -4.78, -4.92, -4.86, -4.69], "images_eV": [0.0, 0.05, 0.08, 1.08, 1.0, 0.61, -0.04, -0.07, -0.07], "images_cell_moment_muB": [1.0, 1.0, 1.0, 1.0, 1.0, 1.0, 1.0, 1.0, 1.0]}, {"minimum_eV": -0.07, "height_A": -4.69, "nearest_neighbours_A": {"Se": [2.98, 3.05, 3.07]}}, {"hop": "climbed", "top_eV": 0.01, "images_height_A": [-4.69, -4.76, -4.85, -4.87, -4.84], "images_eV": [-0.07, -0.03, 0.01, -0.04, -0.09], "images_cell_moment_muB": [1.0, 1.0, 1.0, 1.0, 1.0]}, {"minimum_eV": -0.09, "height_A": -4.84, "nearest_neighbours_A": {"Se": [3.01, 3.07, 3.09]}}], "crosses_this_far_from_the_axis_A": 0.9, "higher_paths_tops_eV": [1.91, 2.05]}, "structures": {"about": "Cartesian positions in Å, from r²SCAN+rVV10, of the guest and of 24 of the sheet's atoms about its way.", "cell": [[16.03, 0.0, 0.0], [-8.015, 13.882, 0.0], [0.0, 0.0, 19.0]], "empty": ["In -1.70 0.98 1.35", "In -1.94 1.12 -1.46", "Se 0.00 0.00 -2.88", "Se -1.94 3.34 2.62", "Se -2.00 3.47 -2.66", "In 0.00 -1.97 1.35", "In 0.00 -2.24 -1.46", "Se 1.92 -3.35 2.62", "Se 2.01 -3.47 -2.66", "In 1.70 0.98 1.35", "In 1.94 1.12 -1.46", "Se 3.86 0.01 2.62", "Se 4.01 0.00 -2.66", "In 0.00 4.62 1.38", "In 0.00 4.64 -1.40", "Se 1.94 3.34 2.62", "Se 2.00 3.47 -2.66", "In 4.00 -2.31 1.38", "Se -3.86 0.01 2.62", "Se -4.01 0.00 -2.66", "In -4.00 -2.31 1.38", "In -4.02 -2.32 -1.40", "Se -1.92 -3.35 2.62", "Se -2.01 -3.47 -2.66"], "landing_from_above": ["In -1.57 -0.98 4.23", "In -1.33 0.94 1.35", "In -1.89 1.10 -1.40", "Se 0.05 -0.02 -2.82", "Se -1.91 3.31 2.64", "Se -1.98 3.45 -2.62", "In -0.15 -2.03 1.35", "In 0.00 -2.29 -1.46", "Se 1.85 -3.35 2.61", "Se 2.01 -3.50 -2.69", "In 1.72 1.25 1.33", "In 2.02 1.16 -1.48", "Se 3.79 0.07 2.60", "Se 4.05 -0.01 -2.72", "In 0.01 4.66 1.44", "In 0.02 4.63 -1.36", "Se 2.02 3.51 2.71", "Se 2.00 3.52 -2.71", "In 3.91 -2.26 1.37", "Se -3.79 0.02 2.51", "Se -3.97 0.00 -2.64", "In -4.06 -2.34 1.34", "In -4.01 -2.34 -1.44", "Se -2.05 -3.51 2.63", "Se -2.01 -3.49 -2.71"], "landing_from_below": ["In -2.00 1.13 -4.65", "In -1.37 0.77 1.64", "In -1.87 1.10 -1.10", "Se 0.01 0.00 -2.72", "Se -1.91 3.31 2.65", "Se -1.97 3.39 -2.54", "In -0.24 -2.06 1.42", "In -0.02 -2.36 -1.40", "Se 1.85 -3.34 2.57", "Se 2.00 -3.48 -2.73", "In 1.68 1.22 1.41", "In 2.06 1.21 -1.42", "Se 3.83 0.07 2.57", "Se 4.03 0.01 -2.75", "In 0.00 4.63 1.44", "In 0.07 4.65 -1.36", "Se 2.03 3.54 2.70", "Se 2.01 3.52 -2.75", "In 3.90 -2.25 1.33", "Se -3.85 -0.01 2.66", "Se -3.92 0.01 -2.53", "In -4.03 -2.33 1.45", "In -3.99 -2.39 -1.34", "Se -2.05 -3.53 2.71", "Se -2.03 -3.48 -2.73"], "top_of_the_path": ["In -1.56 -0.18 -0.69", "In -1.29 0.93 2.10", "In -3.06 2.21 -0.14", "Se 0.06 -0.19 -2.80", "Se -2.00 3.60 2.66", "Se -2.02 3.43 -2.39", "In -0.17 -2.53 0.86", "In 0.18 -2.68 -1.92", "Se 1.83 -3.30 2.46", "Se 2.29 -3.65 -3.07", "In 1.70 1.13 1.46", "In 1.91 1.05 -1.38", "Se 3.85 0.01 2.58", "Se 4.01 0.03 -2.65", "In 0.02 4.75 1.45", "In 0.00 4.66 -1.33", "Se 1.98 3.46 2.70", "Se 1.94 3.39 -2.61", "In 3.94 -2.27 1.26", "Se -3.80 -0.06 2.74", "Se -3.82 -0.03 -2.40", "In -3.98 -2.34 1.41", "In -4.01 -2.44 -1.39", "Se -1.92 -3.53 2.55", "Se -2.11 -3.62 -2.85"]}, "run_times": ["relaxation with r²SCAN+rVV10 in our DFT code (4 atoms): 9 s on 8 vCPUs (AMD EPYC).", "starting structures, relaxed by the learned potential PET-MAD-S 1.6 (63 atoms): 28 s on 4 vCPUs (AMD EPYC).", "r²SCAN+rVV10 relaxations in our DFT code, with searches for lower electronic states, 39 runs (63 to 64 atoms): 47 to 747 s each on 16 vCPUs (AMD EPYC, Intel Xeon).", "a search for resting places and paths, by the learned potential PET-MAD-S 1.6 (64 atoms): 876 s on 8 vCPUs (AMD EPYC).", "r²SCAN+rVV10 climbing elastic band in our DFT code, with a search for lower electronic states at its top, 13 runs (64 atoms): 555 to 7,266 s each on 16 vCPUs (AMD EPYC, Intel Xeon).", "single points in our DFT code, with searches for lower electronic states, by r²SCAN+rVV10, rev-vdW-DF2, RPBE, 7 runs (1 to 64 atoms): 237 to 925 s each on 16 vCPUs (AMD EPYC, AMD EPYC 9755, Intel Xeon).", "HSE06+rVV10 single point in our DFT code, started from r²SCAN+rVV10's, with searches for lower electronic states, 4 runs (1 to 64 atoms): 30 to 46 s each on one H100.", "single points in our DFT code, with searches for lower electronic states, by r²SCAN+rVV10 (63 atoms): 95 s on 16 vCPUs (Intel Xeon).", "HSE06+rVV10 single point in our DFT code, started from r²SCAN+rVV10's, with searches for lower electronic states (63 atoms): 25 s on one H200.", "r²SCAN+rVV10 relaxation of the solid metal in our DFT code (1 atoms): 17 s on 8 vCPUs (AMD EPYC)."]}